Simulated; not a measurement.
{"formula": "LiEu(SO4)2", "space_group": "P-4n2", "property": "band gap and magnetic moments under pressure", "method": {"name": "r²SCAN, from cells of slightly less and more volume with the shape and atoms relaxed, at 0 K", "program": "dft", "known_error": "In our tests of r²SCAN on nine mostly stiff crystals without moments, the gap's dE/d ln V was on average 1.0 eV from the measured one and its dE/dP 7 meV per GPa, though a soft crystal's error per GPa can be many times that, and those tests say nothing of a magnet's slopes."}, "notes": ["The remaining notes are on the crystal's structure and ground state.", "r²SCAN puts Eu's filled 4f levels too high, which narrows the gap of a compound of divalent Eu or closes it, and its volume can be 5% too small. It also binds trivalent Eu too weakly, by about 0.6 eV for each Eu atom beyond its usual error, in our test against measurement.", "Beside the open 4f shell of trivalent Ce, Eu or Yb, the gap in r²SCAN usually opens at the 4f levels, and was 4 to 8 times too narrow in our tests on five oxides.", "r²SCAN can choose the wrong magnetic order, or give one to a crystal that really has none."], "caution": "Some of these results are doubtful; see the notes after them.", "values": {"gap_slope_with_pressure_meV_per_GPa": 4.5, "gap_slope_with_log_volume_eV": -0.15, "least_direct_gap_slope_with_log_volume_eV": -0.48, "log_moment_slope_with_log_volume": 0.23, "hydrostatic_bulk_modulus_GPa": 33.9}, "structure": {"cell": {"a": 7.599, "c": 6.142}, "sites": [["Li", "2c", 0, 0.5, 0.25], ["Eu", "2d", 0, 0.5, 0.75], ["S", "4f", 0.2214, 0.2786, 0.25], ["O", "8i", 0.0949, 0.798, 0.678], ["O", "8i", 0.097, 0.3248, 0.0702]], "relaxed_in": "r²SCAN", "starting_structure": "a measured one from the Crystallography Open Database"}, "ground_state": {"method": "r²SCAN", "program": "dft", "energy_above_hull_meV_per_atom": 128, "band_gap_eV": 0.68, "magnetic_order": "ferromagnetic", "kind_of_order_is_decided_in_this_method": false}, "notes_on_the_results": {"notes": ["With 2% less and more volume (steps of 0.02 in ln V), and the shape and atoms relaxed, in the same magnetic order, the pressure changes by +0.71 and −0.64 GPa, which is a bulk modulus of 33.9 GPa. Each 1% of volume changes a by 0.26% and c by 0.48%.", "The r²SCAN gap changes by +4 meV when squeezed and by −2 meV when stretched, so dE/d ln V is −0.15 eV and dE/dP is 4.5 meV per GPa.", "The least direct gap changes by +10 meV when squeezed and by −9 meV when stretched, so its dE/d ln V is −0.48 eV and its dE/dP is 14.1 meV per GPa.", "The integral of the spin density's size, which is 0.54 μB per atom, changes by −0.46% when squeezed and by +0.48% when stretched, so d ln m/d ln V is 0.23. The net moment doesn't change.", "A small strain leads to a lower energy, so the structure may be unstable, and these results are for it with its symmetry kept.", "A slope of under 1 eV in the volume is within the method's error, so even its sign is unsure.", "The remaining notes are on the crystal's structure and ground state.", "Its volume ends 9% larger than in the measured structure from which it began, which is beyond the usual error.", "The crystal's relaxation began in space group Pnn2 with 24 atoms in the primitive cell, and ended within 0.03 Å of the higher symmetry of space group P-4n2.", "Its Eu has a moment of about 6 μB, which marks it as trivalent, or nearly so. The real trivalent ion has no moment in its ground state, since its orbital moment, which is left out here, cancels its spin. r²SCAN also puts its one empty majority-spin 4f level at or just above the Fermi level, which closes any real gap or makes it far too narrow.", "The magnetic order is undecided, since the lowest states are too close to rank with confidence.", "The gap depends on the order: in r²SCAN and on the same k-points, another state, with opposed spins and no net moment, has a gap that is 0.06 eV wider."]}, "run_times": {"this_property": ["r²SCAN relaxation in a fixed cell, 6 runs (24 atoms, 120 k-points, spin-polarised): from 39 s (1 step) to 90 s (6 steps) on 16 vCPUs (AMD EPYC), summing to 6.4 min.", "r²SCAN single point with band energies, 3 runs (24 atoms, 120 k-points, bands at 50 k-points, spin-polarised): 29 to 41 s each on 16 vCPUs (AMD EPYC), summing to 1.8 min.", "Together these used 2.2 vCPU-hours."]}}